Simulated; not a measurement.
{"formula": "Lu2WO6", "space_group": "P2_12_12_1", "property": "effective masses", "method": {"name": "r²SCAN without spin–orbit coupling or phonons, as the bare bands' conductivity masses, averaged over each edge's carriers at 300 K", "program": "The DFT code and BoltzTraP2 26.3.1"}, "notes": ["A carrier's mass is the harmonic mean over directions.", "The distance to the next band is the least at one k-point, among the states within 0.1 eV of the edge.", "Spin–orbit coupling on its heavy atoms can change the masses markedly.", "r²SCAN puts lutetium's filled 4f level too high, so it may form the valence top here or mix into it, where a real crystal's doesn't.", "Coordinates of k are in the reciprocal axes of the conventional cell.", "The remaining notes are on the crystal's structure and ground state.", "In a wide-gap oxide of Ti, V, Nb, Ta, Mo or W, the gap in r²SCAN is typically 0 to 15% below the measured edge of absorption, by our tests.", "With spin–orbit coupling a gap in r²SCAN is usually too narrow, so it needn't be nearer the real one than the gap without."], "caution": "Some of these results are doubtful; see the notes after them.", "values": {"electron_mass_mₑ": 13, "electron_masses_by_direction_mₑ": {"along a": 5.8, "along b": 39, "along c": 39}, "electron_density_of_states_mass_mₑ": 15, "effective_density_of_conduction_states_at_300_K_per_cm3": 1.4e+21, "conduction_bottom_at": "zone-boundary point k = (0, 0.5, 0.5)", "distance_to_the_next_conduction_band_eV": 0.0, "hole_mass_mₑ": 12, "hole_masses_by_direction_mₑ": {"along b": 12, "along a": 12, "along c": 13}, "hole_density_of_states_mass_mₑ": 14, "effective_density_of_valence_states_at_300_K_per_cm3": 1.3e+21, "valence_top_at": "zone-boundary point k = (0, 0.5, 0)", "distance_to_the_next_valence_band_eV": 0.0}, "structure": {"cell": {"a": 5.135, "b": 8.94, "c": 9.753}, "sites": [["Lu", "4a", 0.0147, 0.1038, 0.4674], ["Lu", "4a", 0.04, 0.2194, 0.8736], ["W", "4a", 0.0376, 0.4948, 0.3448], ["O", "4a", 0.09, 0.8421, 0.032], ["O", "4a", 0.1778, 0.6381, 0.8182], ["O", "4a", 0.1776, 0.9543, 0.302], ["O", "4a", 0.1975, 0.6412, 0.2345], ["O", "4a", 0.2345, 0.1155, 0.0699], ["O", "4a", 0.2468, 0.5896, 0.4955]], "relaxed_in": "r²SCAN", "starting_structure": "a calculated one from the Alexandria database"}, "ground_state": {"method": "r²SCAN", "program": "dft", "energy_above_hull_meV_per_atom": 25, "magnetic_order": "none"}, "notes_on_the_results": {"notes": ["Two bands meet at the conduction bottom, to within 5 meV.", "Two bands meet at the valence top, to within 5 meV.", "The remaining notes are on the crystal's structure and ground state.", "The crystal lies 25 meV per atom above another structure of this formula, a measured one (COD 7712111) in space group P2/c.", "The ground state's band edges weren't searched for again with spin–orbit coupling, so its gap with that may be too wide."], "on_the_method": {"known_error": "We have no test on bands as narrow as its electrons' and holes', whose masses depend strongly on the functional, and whose real carriers often hop as small polarons."}}, "run_times": {"this_property": ["r²SCAN single point with band energies, 5 runs (36 atoms, 24 k-points): from 19 s (bands at 18 k-points) to 3.5 min (bands at 320 k-points) on 16 vCPUs (AMD EPYC), summing to 9.1 min.", "r²SCAN single point with band energies (36 atoms, 24 k-points, bands at 1 k-point): 30 s on 4 vCPUs (AMD EPYC).", "BoltzTraP2, band interpolation and Boltzmann transport (36 atoms, 24 bands, 179 irreducible k-points): 7 s on 4 vCPUs (Intel Xeon).", "Together these used 2.5 vCPU-hours."]}}